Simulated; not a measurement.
{"fragment": "CH3CH", "formula": "C2H4", "face": "Cu(111)", "about": "Part of a network of reactions for the thermal atomic layer deposition of Cu on itself. The slab was cut from the crystal at rev-vdW-DF2's lattice (a = 3.608 Å), and is 6.2 Å thick, with its lowest 50% of atoms held. In rev-vdW-DF2's tests of this slab with Cl, CO and an adatom, a finer k-mesh than the energies' moved an energy of adsorption by up to 0.02 eV (1.4%), a wider cell (where the site was the same) by 0.03 eV (2.2%), and more held layers by 0.04 eV (3.0%), where the percentages are of those energies' mean size.", "method": "Plane-wave PAW DFT. rev-vdW-DF2 made the structures and vibrations, from starts that learned potentials proposed, and r²SCAN+rVV10, optB88-vdW and RPBE are single points on those structures. optB88-vdW is close kin to rev-vdW-DF2, so their agreement shows little, and RPBE has no dispersion, so it binds large fragments too weakly. A star marks what is adsorbed. Each fragment is alone in its cell on a clean face, where a film that grows is crowded and rough. Energies are electronic, with no zero-point energy unless they say so. The slab is Cu64, with its lowest 32 atoms held, in a cell of 0.90 nm² by 22.5 Å, with a dipole correction. Its k-mesh is 2×2 shifted for structures and 4×4 shifted for energies, which are extrapolated from a Gaussian smearing of 0.2 eV. Each energy had a search for lower electronic states. rev-vdW-DF2's also tested for a magnet, and the other methods have spin only where it found one. Free molecules and solids were relaxed in rev-vdW-DF2 too, in cells and meshes of their own, and each method has one cutoff for them and the slab. Atoms count as bonded within 1.22 times the sum of their covalent radii plus 0.1 Å, and hollows of different stacking aren't told apart. Wavenumbers are with the slab held still, so by the reduced mass the stretch of a bond to one of its atoms is too low, by up to about half where that atom is much the lighter.", "search": "The learned potential PET-MAD relaxed 40 starts, which were made by docking it at random sites. It then tried 16 changes to the lowest. Another learned potential relaxed 96 more starts. DFT relaxed 3 of the proposed structures.", "known_errors": ["Against 9 binding energies of H, O and small molecules on Ru, Rh and Ir, derived from measurements, the mean absolute error was 0.33 eV (29% of the mean size) in rev-vdW-DF2, 0.49 (43%) in r²SCAN+rVV10, 0.33 (29%) in optB88-vdW and 0.29 (25%) in RPBE. In rev-vdW-DF2, all of them were too strong. RPBE's error is mostly that of NH₃ and two alkanes, which it binds too weakly or not at all. In rev-vdW-DF2, 7 differences between them of over 0.2 eV (0.61 on average) were 25% off, and 100% had the right sign. So rev-vdW-DF2 missed our pass mark (0.2 eV and 25%, with differences under 50% off and 85% right in sign). Trends between faces are barely tested. No measured case had a halogen, a precursor or a large ligand, or was on Mo or a compound.", "A random 75 early fragments were searched again, about three times as hard and from another seed. In rev-vdW-DF2 that found a state over 0.1 eV lower (3% of a mean formation energy) in 6 of them, by at most 0.8 eV. The larger ones among them had had about 50 to 65 starts on PET-MAD, where later ones have 112."], "formation_energy_eV": {"reaction": "2 CH4(g) → CH3CH* + 2 H2(g)", "rev-vdW-DF2": 2.47, "r²SCAN+rVV10": 2.46, "optB88-vdW": 2.48, "RPBE": 3.19, "range": "0.73 eV, 28% of their mean size (0.02 eV without RPBE)", "signs": "agree"}, "in_rev-vdW-DF2": {"bonded": "C to 3 Cu", "bonds_to_the_slab_Å": {"C1–Cu(s)": [1.99, 2.02, 2.14]}, "own_bonds_Å": {"C1–H2": 1.13, "C1–C3": 1.52, "C3–H4": 1.1, "C3–H5": 1.1, "C3–H6": 1.1}, "bader_charge_e": -0.39, "bader_charges_e": {"C1": -0.45, "H2": -0.01, "C3": 0.04, "H4": 0.02, "H5": -0.0, "H6": 0.02}, "work_function_eV": {"clean": 5.02, "with_it": 4.59}, "d_band_centre_of_the_bonded_atoms_when_clean_eV": -2.44, "largest_move_of_a_slab_atom_Å": 0.11, "wavenumbers_cm-1": "77 106 175 220 266 389 600 925 947 989 1292 1333 1412 1415 2640 2899 2947 2988", "poses_and_their_eV_above_it_on_the_structures_mesh": [["C to 3 Cu", 0.0], ["C to 3 Cu", 0.02]], "structure_Å": "C1 0.00 0.00 1.48; H2 1.01 0.37 1.84; C3 -0.80 -0.21 2.76; H4 -0.86 0.73 3.34; H5 -1.82 -0.56 2.57; H6 -0.30 -0.96 3.40; Cu(s) 1.33 0.84 0.03; Cu(s) 0.04 -1.44 0.10; Cu(s) -1.21 0.83 0.08"}, "run_times": ["a search for a fragment's poses with the learned potential PET-MAD (70 atoms): 349 s on 16 vCPUs (Intel Xeon).", "relaxations with a learned potential, and not DFT (70 atoms): 9 s on one shared H100.", "rev-vdW-DF2 relaxation of a slab, 4 runs (64 to 70 atoms): 33 to 172 s each on 16 vCPUs (AMD EPYC, Intel Xeon).", "rev-vdW-DF2 single point on a slab, with a search for lower electronic states, 3 runs (64 to 70 atoms): 61 to 1,074 s each on 16 vCPUs (AMD EPYC, Intel Xeon).", "r²SCAN+rVV10 single point on a slab, with a search for lower electronic states, 2 runs (64 to 70 atoms): 156 to 173 s each on 16 vCPUs (AMD EPYC).", "optB88-vdW single point on a slab, with a search for lower electronic states, 2 runs (64 to 70 atoms): 51 to 190 s each on 16 vCPUs (AMD EPYC, Intel Xeon).", "RPBE single point on a slab, with a search for lower electronic states, 2 runs (64 to 70 atoms): 42 to 48 s each on 16 vCPUs (AMD EPYC).", "rev-vdW-DF2 force constants of an adsorbate by finite differences in the DFT code (70 atoms): 4,543 s on 16 vCPUs (Intel Xeon)."]}